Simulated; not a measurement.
{"formula": "K2Cd(SeO3)2", "space_group": "R-3m", "property": "point defect", "of": {"defect": "interstitial K"}, "method": {"name": "r²SCAN supercell at one k-point, searched from several starting structures in PBEsol, corrected for its size, and set against HSE06's band edges", "program": "VASP 6.6.1, with our DFT code for the band edges and the permittivity, and pydefect 0.10.1 for the correction"}, "notes": ["Charges from +1 to −1 were calculated, in a supercell of 66 atoms whose images lie 10.7 Å apart. There, at one mean-value k-point, away from Γ, VASP relaxed six defect structures with PBEsol, and then, with r²SCAN, the best at each charge that the defect held. A relaxation stops, often at its first step in the second functional, once it is predicted to gain under 4 meV more in the first or 8 meV in the second, and that gain is counted. One that runs out of steps may have up to 50 meV left. The size correction (after Kumagai and Oba) uses a static permittivity of 5.0 to 10.4 by axis.", "Only its likeliest places were calculated, so a lower one may have been missed. Only the nearest neighbours are listed, so longer bonds may be left out.", "The remaining notes are on the crystal's structure and ground state.", "The gap in r²SCAN is typically 20 to 30% too narrow, by our tests."], "caution": "Some of these results are doubtful; see the notes after them.", "structure": {"cell": {"a": 5.699, "c": 18.914}, "sites": [["K", "6c", 0, 0, 0.196], ["Cd", "3a", 0, 0, 0], ["Se", "6c", 0, 0, 0.3762], ["O", "18h", 0.1561, 0.8439, 0.5861]], "relaxed_in": "r²SCAN", "starting_structure": "a measured one from the Crystallography Open Database"}, "values": {"stable_charges": null, "transition_levels": null, "formation_energy_with_fermi_level_at_valence_band_top_eV": null, "formation_energy_with_fermi_level_in_mid_gap_eV": null}, "ground_state": {"method": "r²SCAN", "program": "our DFT code", "energy_above_hull_meV_per_atom": 0, "magnetic_order": "none"}, "notes_on_the_results": {"notes": ["The band edges are HSE06's, by our DFT code, 5.5 eV apart. Aligned by the mean electrostatic potential, HSE06's valence-band top lies 0.63 eV below r²SCAN's, and its conduction-band bottom 0.37 eV above r²SCAN's, whose gap is 4.46 eV with the supercell's settings. Unless it is said below, a deep level stays put while those edges move, so its depth changes by that edge's shift.", "The defect's levels aren't settled, since at a charge of −1 the whole cell rearranged. Started from the same rearrangement, the perfect supercell gains nothing that matters in PBEsol, so the rearrangement is the defect's own, and reaches too far for this cell.", "The study goes on without counting those runs of the defect, so none of the numbers below is settled. That leaves no calculated state at a charge of −1, though one there may be stable. It may lie far lower, so any formation energy below may be far too high, and any charge beyond those that were calculated is a guess. As the Fermi level rises through the gap, the defect's charge goes from +1 to 0. (+1/0) lies 4.64 eV above the valence-band top and 0.83 eV below the conduction-band bottom. A missing state could only deepen the donor level.", "At a charge of +1, it has 5 O at 2.56 to 2.88 Å, 2 K at 2.87 to 3.08 Å and 1 Se at 2.99 Å, and one O atom has moved 1.2 Å away from it. At a charge of 0, with one unpaired electron and 65% of the atoms' spin on two Se and two O, it has 5 O at 2.52 to 2.79 Å, 2 K at 2.88 to 3.07 Å and 1 Se at 3.02 Å, and one O atom has moved 1.3 Å away from it.", "Formation energy, not settled: 2.74 eV with the Fermi level in mid-gap (0.01 eV at the valence-band top and 4.65 eV at the conduction-band bottom), under the conditions of growth that favour the defect most, with a chemical potential, counted from the element at 0 K, of −2.39 eV for K, in equilibrium with solid K₂SeO₃ (structure by analogy), solid CdO from the Materials Project and solid CdSe from the Materials Project. Under the conditions that favour it least, it costs 0.85 eV more.", "At a charge of 0 the defect can capture a hole from the valence-band top, which frees 4.64 eV. Its luminescence isn't settled, since its levels aren't, so these numbers are only for information. The atoms then move, by 2.9 amu^½ Å in mass-weighted distance, and give 1.03 eV to phonons, so the emission peaks at 3.62 eV. Of that relaxation, 0.33 eV is the correction for the cell's size, mostly for the ions' polarisation beyond it. The motion and its forces are only those within the cell. By the forces that set off that motion, the phonons' mean energy is 67 meV, and so the Huang–Rhys factor is 15. That makes the band 0.62 eV wide at half its height in the cold, and 0.67 eV at 300 K. The two states' parabolas cross 3.2 eV up, which is the classical barrier to capture without light. Any error in HSE06's gap passes into these energies.", "At a charge of −1 at least one starting structure didn't settle, or rearranged the whole cell, and is left out. Not every starting structure settled in the search for a distortion that traps an electron at a charge of +1, so a lower state at a charge of 0 may have been missed.", "These further numbers aren't settled. A state at a charge of −1 isn't counted, since the whole cell rearranged. If it is counted, then by r²SCAN's own states, at +1, 0 and −1, (+1/−1) lies 1.08 eV below the conduction-band bottom. At a charge of 0 the search for a trapped electron found one that is bound by 1.65 eV, but without the electron that structure relaxes in PBEsol to 0.19 eV below the counted one at +1. The distortion that traps the electron costs 2.07 eV, so that its light would peak at 1.76 eV."], "on_the_method": {"known_error": "This sort of defect wasn't checked systematically, but donors' levels deeper than 0.1 eV were 0.4 eV from measured ones on average, and anion vacancies' 0.6 eV; formation energies were 0.5 eV off for Schottky and Frenkel pairs, nearly all in halides, and a like calculation of neutral oxygen vacancies was 0.8 eV off."}}, "run_times": {"this_property": ["Our DFT code, r²SCAN single point (11 atoms, 4×4×4 k-mesh): 6 s on 4 vCPUs (Intel Xeon).", "Our DFT code, HSE06 single point with band energies (11 atoms, 36 k-points, bands at 3 k-points): 32 s on 16 vCPUs (Intel Xeon).", "Our DFT code, r²SCAN single point with band energies (11 atoms, 100 k-points, bands at 4 k-points): 9 s on 4 vCPUs (Intel Xeon).", "Our DFT code, r²SCAN DFPT Γ-point phonons, permittivity and Born charges with their ground state (11 atoms, 4×4×4 k-mesh, further k-points of its own for the field's response): 27 s on 16 vCPUs (Intel Xeon).", "pydefect, finite-size charge corrections, 15 runs: 2 to 3 s each on 4 vCPUs (Intel Xeon), summing to 33 s.", "Its runs, timed or not, include those on the perfect crystal, and any on an element, but not those behind its hull of competing phases."]}}